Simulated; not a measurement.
{"formula": "Sc6Co2In", "space_group": "Immm", "property": "magnetic ground state among collinear orders", "method": {"name": "r²SCAN", "program": "dft", "known_error": "On metals of V to Ni other than oxides and halides in our tests, it told rightly whether a magnet has a net moment or is an antiferromagnet in 82 of 96, made strong magnets' net moments 14% too large on average, and gave moments to 13 of 22 that have no magnetic order. Its competing phases and elements may have used any of our builds. Put on one zero, their energies agreed within 0.13 meV per atom in nine of ten, but about one magnetic run in fifty ended in another state."}, "notes": ["The moments are spins alone, and a site's is that within a sphere whose radius is about 0.4 of its atom's shortest bond.", "A label such as Sc1 counts that element's sites, in the structure's order.", "Moments that are too large can reverse the polarisation's sign, as they do in iron.", "r²SCAN puts the magnetic metals Cr, Fe and Co too low in energy beside many of their compounds, so one that has been made can seem unstable, most of all where that element is among its competing phases.", "In our tests r²SCAN made most magnetic metals' net moments too large, a few by over half. A weak moment can be several times too large, and even a large one may not be real."], "caution": "Some of these results are doubtful; see the notes after them.", "values": {"magnetic_order": "ferrimagnetic", "kind_of_order_is_decided_in_this_method": true, "net_moment_μB_per_formula_unit": 0.12, "magnetisation_T": 0.007, "site_moments_μB": {"Sc1": 0.12, "Sc2": 0.12, "Sc3": 0.1, "Co1": -0.79, "Co2": -0.6}, "spin_polarisation_at_fermi_level_percent": -4, "list_of_orders": [{"order": "parallel spins on Co1 and Co2", "energy_meV_per_magnetic_atom": 0}, {"order": "spins opposed in none of the Co1–Co2 pairs at 3.73 Å, half at 5.65 Å, all of the Co1–Co1 pairs at 6.65 Å and half at 6.79 Å", "energy_meV_per_magnetic_atom": 4.1}, {"order": "spins opposed in all of the Co1–Co1 pairs at 6.65 Å and half at 6.79 Å (0.8 μB on only half of the Co)", "energy_meV_per_magnetic_atom": 4.5}]}, "structure": {"cell": {"a": 8.879, "b": 8.88, "c": 9.284}, "sites": [["Sc", "8l", 0, 0.2029, 0.1874], ["Sc", "8m", 0.2815, 0, 0.2339], ["Sc", "8n", 0.309, 0.2864, 0], ["Co", "4e", 0.1254, 0, 0], ["Co", "4i", 0, 0, 0.3835], ["In", "2b", 0, 0.5, 0.5], ["In", "2d", 0.5, 0, 0.5]], "relaxed_in": "r²SCAN", "starting_structure": "a calculated one from the Materials Project"}, "ground_state": {"method": "r²SCAN", "program": "dft", "energy_above_hull_meV_per_atom": 18}, "notes_on_the_results": {"notes": ["By their coarse meshes of k-points, the list's energies can be several meV off.", "The polarisation is averaged over about 0.1 eV, and is negative since it favours the minority spin.", "The sites' moments are largely cancelled by an opposed spin that is spread over the other atoms and between them.", "This is the lowest state found from 20 collinear starts. The list's distances and energies, per Co, are from rougher runs with fewer k-points, on the structure relaxed from parallel spins. With the two compared states relaxed and with the full k-points, the best other state whose large spins aren't parallel (spins opposed in all of the Co1–Co1 pairs at 6.65 Å and half at 6.79 Å) lies 4.1 meV per Co higher. The list leaves out further states, from +5.7 up."]}}